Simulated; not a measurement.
{"formula": "AgRhGeS4", "space_group": "Imma", "property": "spin–orbit splittings at the band edges", "method": {"name": "r²SCAN with spin–orbit coupling", "program": "dft", "known_error": "In our tests on 11 semiconductors with no atom heavier than tellurium, r²SCAN's split-off energies were typically 5% under the measured ones (in Carrier and Wei, arXiv:cond-mat/0403409), while its gaps are usually too narrow, and its spin splittings have had only one test against measurement (Sakano et al., arXiv:1205.3005)."}, "notes": ["The bands, and so the gap, were made self-consistent with spin–orbit coupling, with no atom moved.", "The crystal has an inversion, which with time reversal keeps every level twofold, so no band's spins are split.", "Coordinates of k are in the reciprocal axes of the conventional cell.", "The remaining notes are on the crystal's structure and ground state.", "r²SCAN puts Cu's and Ag's filled d levels too high, so such a compound's gap is typically 0.6 to 1.1 eV too narrow, and can close."], "structure": {"cell": {"a": 7.206, "b": 7.272, "c": 10.053}, "sites": [["Ag", "4e", 0, 0.25, 0.6177], ["Rh", "4a", 0, 0, 0], ["Ge", "4c", 0.25, 0.25, 0.25], ["S", "8h", 0, 0.0218, 0.2357], ["S", "8i", 0.2136, 0.25, 0.0132]], "relaxed_in": "r²SCAN", "starting_structure": "a guess, made by putting other elements into another crystal's structure, and relaxing or resizing it with learned potentials"}, "values": {"r²SCAN_gap_without_the_coupling_eV": 0.99, "r²SCAN_gap_with_the_coupling_eV": 0.99, "valence_top_at": "near k = (0, 0, 0.25)", "conduction_bottom_at": "Γ", "valence_spin_splitting_meV": 0, "valence_spin_splitting_coefficient_α_eV_Å": 0, "conduction_spin_splitting_meV": 0, "conduction_spin_splitting_coefficient_α_eV_Å": 0}, "ground_state": {"method": "r²SCAN", "program": "dft", "energy_above_hull_meV_per_atom": 0, "magnetic_order": "none"}, "notes_on_the_results": {"notes": ["Without the coupling, neither edge is a threefold level that lies clear of the other bands, so no split-off energy is given."]}, "run_times": {"this_property": ["r²SCAN+SOC single point with band energies (14 atoms, 48 k-points, with a search for the band edges over many further k-points): 15 s on 16 vCPUs (AMD EPYC)."]}}